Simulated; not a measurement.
{"formula": "Rb4PbU3O12", "space_group": "Im-3m", "property": "effective masses", "method": {"name": "r²SCAN without spin–orbit coupling or phonons, as the bare bands' conductivity masses, averaged over each edge's carriers at 300 K", "program": "The DFT code and BoltzTraP2 26.3.1"}, "notes": ["The distance to the next band is the least at one k-point, among the states within 0.1 eV of the edge.", "A density-of-states mass gives the effective density of states at 300 K, and can lie under the conductivity mass where a band isn't parabolic.", "Values are capped at 50 mₑ. A heavier mass is only rough, and the interpolation's noise can make it far too light.", "The calculated cell is nearly 4 copies of a smaller one. That folds the bands, so the next band can be the same one, brought from another wavevector.", "In reality an actinide's 5f bands are much changed by spin–orbit coupling and by correlation, which are left out, so the figures for any edge that is made of them are only a rough guide.", "The remaining notes are on the crystal's structure and ground state.", "Where empty 5f levels set the gap, that in r²SCAN can be far narrower than a hybrid functional's, and we haven't tested it against measurement.", "With spin–orbit coupling a gap in r²SCAN is usually too narrow, so it needn't be nearer the real one than the gap without."], "caution": "Some of these results are doubtful; see the notes after them.", "values": {"electron_mass_mₑ": "over 50", "electron_density_of_states_mass_mₑ": 22, "effective_density_of_conduction_states_at_300_K_per_cm3": 2.6e+21, "distance_to_the_next_conduction_band_eV": 0.0, "hole_mass_mₑ": 4.4, "hole_density_of_states_mass_mₑ": 6.9, "effective_density_of_valence_states_at_300_K_per_cm3": 4.5e+20, "distance_to_the_next_valence_band_eV": 0.37}, "structure": {"cell": {"a": 8.787}, "sites": [["Rb", "8c", 0.25, 0.25, 0.25], ["Pb", "2a", 0, 0, 0], ["U", "6b", 0, 0.5, 0.5], ["O", "12d", 0.25, 0, 0.5], ["O", "12e", 0.2806, 0, 0]], "relaxed_in": "r²SCAN", "starting_structure": "a calculated one from the Alexandria database"}, "ground_state": {"method": "r²SCAN", "program": "dft", "energy_above_hull_meV_per_atom": 0, "magnetic_order": "none"}, "notes_on_the_results": {"notes": ["Electrons: 73 mₑ in all directions. Their density-of-states mass, with all bands and valleys, is 21.8 mₑ. At the edge's own wavevector, the next band lies 0.04 eV higher. Among the states within 0.1 eV of the edge, that vertical distance falls to zero."], "on_the_method": {"known_error": "We have no test on bands as narrow as its electrons' and holes', whose masses depend strongly on the functional, and whose real carriers often hop as small polarons."}}, "run_times": {"this_property": ["r²SCAN single point with band energies, 2 runs (20 atoms, 3×3×3 k-mesh): 9 s (bands at 16 k-points) and 12 s (bands at 31 k-points) on 4 vCPUs (AMD EPYC).", "r²SCAN single point with band energies, 3 runs (20 atoms, 3×3×3 k-mesh): from 14 s (bands at 96 k-points) to 42 s (bands at 320 k-points) on 16 vCPUs, summing to 79 s.", "BoltzTraP2, band interpolation and Boltzmann transport (20 atoms, 9 bands, 103 irreducible k-points): 6 s on 4 vCPUs (AMD EPYC).", "Together these used 23 vCPU-minutes."]}}